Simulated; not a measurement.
{"formula": "Mo4FeB3", "space_group": "I4/mcm", "property": "altermagnetism and spin splitting", "method": {"name": "r²SCAN", "program": "dft", "known_error": "Its classing of a given order agreed with a second analysis for all 137 antiferromagnets in our tests, so it is as sure as the calculated order and structure."}, "notes": ["In the calculated order, spins are opposed in half of the Fe–Fe pairs at 4.03 Å and in all at 5.49 Å. The real crystal's pattern can be another.", "The remaining notes are on the crystal's structure and ground state.", "r²SCAN puts the magnetic metals Cr, Fe and Co too low in energy beside many of their compounds, so one that has been made can seem unstable, most of all where that element is among its competing phases.", "A non-collinear magnetic order, of which none was calculated, may be lower.", "r²SCAN can give a metal moments that are too large, or that the real one lacks, and can choose the wrong order."], "structure": {"cell": {"a": 5.698, "c": 10.97}, "sites": [["Mo", "16l", 0.1736, 0.6736, 0.144], ["Fe", "4c", 0, 0, 0], ["B", "4a", 0, 0, 0.25], ["B", "8h", 0.3829, 0.8829, 0]], "relaxed_in": "r²SCAN", "starting_structure": "a calculated one, made by putting other elements into a structure from the Materials Project or the Crystallography Open Database and relaxing it with the learned potential PET-OMat"}, "values": {"is_altermagnet": false, "largest_spin_moment_within_a_sphere_μB": 2.31, "best_other_order_less_best_altermagnet_meV_per_magnetic_atom": -26}, "ground_state": {"method": "r²SCAN", "program": "dft", "energy_above_hull_meV_per_atom": 24, "magnetic_order": "antiferromagnetic"}, "notes_on_the_results": {"notes": ["It isn't an altermagnet, since a translation takes one spin's atoms to the other's, which makes the two spins' bands the same at every k-point. Of the orders that were searched, the best altermagnet lies 26 meV per Fe higher. That compares the best order of each sort on the structure and k-points of the search's rougher runs, and so leaves out what each gains by relaxing."]}}